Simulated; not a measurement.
{"formula": "UAmS3", "space_group": "Pnma", "property": "band gap", "method": {"name": "HSE06, without phonons or spin–orbit coupling", "program": "our DFT code", "known_error": "We have no test on such magnets, and in our tests on four magnetic dioxides of actinides HSE06 missed the measured gap by 0.3 eV on average."}, "notes": ["The least direct gap is taken within one spin.", "With americium this gap may depend on the code: in our one test, of its diiodide, VASP's was 0.4 eV narrower than our DFT code's.", "HSE06's band edges were sought on its k-mesh, at points where the ground state's bands lie at or near their edges, and where its own levels pointed to a narrower gap. So a place that symmetry doesn't fix is usually taken from those bands, and is only rough.", "HSE06 with spin–orbit coupling isn't set up here for magnets.", "Spin–orbit coupling, which is left out, splits a partly filled f shell, and may change this gap markedly.", "Coordinates of k are in the reciprocal axes of the conventional cell.", "The remaining notes are on the crystal's structure and ground state.", "Rough estimates, from structures that learned potentials relaxed, put some other structures of this formula higher, and DFT didn't calculate them.", "Nearly all the compounds of Am from which the hull is built are copies of like elements' compounds, so a missing competing phase is likelier than usual.", "A partly filled 5f shell has several states in r²SCAN, and a calculation can end in one that is up to 0.1 eV per atom above the lowest, with another gap and another ranking of the magnetic orders. In our tests against measurement, r²SCAN bound trivalent americium too weakly, by about 0.8 eV for each Am atom, and tetravalent by 0.4. So it can make americium divalent where it really isn't.", "The ground state's moments on uranium and americium are the spins alone, without the orbital moments that spin–orbit coupling brings. The real moments on uranium and americium, and their order, may be quite different, or they may vanish.", "r²SCAN can give a metal moments that are too large, or that the real one lacks, and can choose the wrong order."], "caution": "Some of these results are doubtful; see the notes after them.", "structure": {"cell": {"a": 7.508, "b": 4.034, "c": 15.213}, "sites": [["U", "4c", 0.238, 0.25, 0.0415], ["Am", "4c", 0.3794, 0.25, 0.7894], ["S", "4c", 0.1276, 0.25, 0.4357], ["S", "4c", 0.3379, 0.25, 0.2167], ["S", "4c", 0.4878, 0.25, 0.5992]], "relaxed_in": "r²SCAN", "starting_structure": "a guess, made by putting other elements into another crystal's structure, with its cell estimated from like compounds, by learned potentials and a fit to DFT's volumes"}, "values": {"band_gap_eV": 0.22, "gap_type": "indirect", "valence_top_at": "near k = (0, 0.08, 0)", "conduction_bottom_at": "near k = (0, 0.16, 0)", "least_direct_gap_eV": 0.27, "least_direct_gap_at": "near k = (0, 0.13, 0)", "band_gap_with_spin_orbit_eV": null}, "ground_state": {"method": "r²SCAN", "program": "our DFT code", "energy_above_hull_meV_per_atom": 0, "band_gap_eV": 0.0, "band_gap_with_spin_orbit_eV": 0.0, "magnetic_order": "ferromagnetic"}, "notes_on_the_results": {"notes": ["At their nearest, the two edges' k-points lie 0.12 Å⁻¹ apart.", "Both edges belong to the majority spin.", "HSE06's state is the lower of two that were found with the d or f orbitals filled differently, by 5 meV per atom.", "The remaining notes are on the crystal's structure and ground state.", "Two compounds that might be among its lowest competing phases, U₄Am₁₁S₂₂ (structure by analogy, space group C2/m, with 37 atoms in its primitive cell) and U₂AmS₅ (structure by analogy, space group Pna2_1, with 32 atoms in its primitive cell), went uncalculated, so the energy above the hull may be too low.", "r²SCAN puts the filled 5f levels of uranium and americium too high and the empty ones too low, which can close a gap, and then makes its magnetic order unreliable.", "Spin–orbit coupling takes the ground state's density of states at the Fermi level from 0.54 to 0.79 per eV per atom. So large a change may come from a sharp peak, and is then unreliable."]}, "run_times": {"this_property": ["Our DFT code, HSE06 single point with band energies, 5 runs (20 atoms, 32 k-points, spin-polarised): from 14 min (bands at 15 k-points) to 34 min (bands at 10 k-points) on 32 vCPUs (Intel Xeon), summing to 2.0 h.", "Our DFT code, PBEsol+U single point, 2 runs (20 atoms, 6 k-points, spin-polarised): 38 s to 4.1 min each on 4 vCPUs (Intel Xeon).", "Our DFT code, PBEsol+U search for the lowest filling of the orbitals (20 atoms, 6 k-points, spin-polarised, light settings): 4.6 min on 4 vCPUs (Intel Xeon).", "Together these used 64 vCPU-hours."]}}